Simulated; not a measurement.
{"step": "acac* + H2O* → Hacac* + OH*", "abbreviations": {"Hacac": "acetylacetone (enol), C5H8O2", "acac": "acetylacetonate, C5H7O2"}, "face": "Cu(111)", "about": "Part of a network of reactions for the thermal atomic layer deposition of Cu on itself. The slab was cut from the crystal at rev-vdW-DF2's lattice (a = 3.608 Å), and is 6.2 Å thick, with its lowest 50% of atoms held. In rev-vdW-DF2's tests of this slab with Cl, CO and an adatom, a finer k-mesh than the energies' moved an energy of adsorption by up to 0.02 eV (1.4%), a wider cell (where the site was the same) by 0.03 eV (2.2%), and more held layers by 0.04 eV (3.0%), where the percentages are of those energies' mean size.", "method": "Plane-wave PAW DFT in our DFT code. rev-vdW-DF2 made the structures and vibrations, from starts that learned potentials proposed, and r²SCAN+rVV10, optB88-vdW and RPBE are single points on those structures. optB88-vdW is close kin to rev-vdW-DF2, so their agreement shows little, and RPBE has no dispersion, so it binds large fragments too weakly. A star marks what is adsorbed. Each fragment is alone in its cell on a clean face, where a film that grows is crowded and rough. Energies are electronic, with no zero-point energy unless they say so. The slab is Cu64, with its lowest 32 atoms held, in a cell of 0.90 nm² by 22.5 Å, with a dipole correction. Its k-mesh is 2×2 shifted for structures and 4×4 shifted for energies, which are extrapolated from a Gaussian smearing of 0.2 eV. Each energy had a search for lower electronic states. rev-vdW-DF2's also tested for a magnet, and the other methods have spin only where it found one. Wavenumbers are with the slab held still, so by the reduced mass the stretch of a bond to one of its atoms is too low, by up to about half where that atom is much the lighter. Reactants and products are each at their lowest found, and apart, from runs that aren't among those timed here. Atoms count as bonded within 1.22 times the sum of their covalent radii plus 0.1 Å, and hollows of different stacking aren't told apart.", "search": "The learned potential PET-MAD began 18 scans and 40 guesses with the bonds half made, and refined the lowest, which it also tried at 24 other places. Another learned potential climbed from 32 copies of the lowest tops. DFT tried 4 of the lowest paths, and a lower one may exist. Moves between sites and conformers are taken to be faster than the step. One calculator jumped between all these structures, which is the likely cause of any warning on its trajectory's energy.", "known_errors": ["Against 15 barriers of small molecules on Ru, Rh, Ir and NiAl, derived from measurements (three are those of functionals that match molecular beams, one of them RPBE), the mean absolute error was 0.41 eV (46% of the mean size) in rev-vdW-DF2, 0.50 (55%) in r²SCAN+rVV10, 0.35 (39%) in optB88-vdW and 0.16 (18%) in RPBE. On average rev-vdW-DF2 put the 7 from the gas 0.56 eV (77%) too low, the 5 splittings on the surface 0.29 eV (31%) too low and the 3 recombinations 0.28 eV (22%) too high. In rev-vdW-DF2, 29 differences between them of over 0.2 eV (0.87 on average) were 58% off, and 86% had the right sign. So rev-vdW-DF2 missed our pass mark (0.2 eV and 25%, with differences under 50% off and 85% right in sign). RPBE met it. Trends between faces are barely tested. No measured case had a halogen, a precursor or a large ligand, or was on Mo or a silicide.", "A random 162 steps were searched again on PET-MAD alone, about three times as hard and from another seed. In rev-vdW-DF2 its top was over 0.1 eV lower (about 14% of a typical barrier) in 24, and that much higher in 11. Only 10 of the lower ones were converged saddles that lead to the products, and those were at most 0.5 eV lower.", "As a test of the program alone, VASP made r²SCAN+rVV10 single points on the same structures for 1099 steps of smaller fragments without spin. Its barriers differed from our DFT code's by a mean 0.004 eV (0.6% of their mean size), and by at most 0.03."], "outcome": "The top is a saddle that was converged on DFT's forces, with a negative curvature along its mode. DFT relaxations from its two sides gave the structures before and after it. Those could stop at 0.05 eV/Å, so either may be a shelf and no true minimum.", "top_above_the_reactants_eV": {"rev-vdW-DF2": 0.06, "r²SCAN+rVV10": 0.11, "optB88-vdW": 0.06, "RPBE": 0.2, "range": "0.14 eV, 130% of their mean size (0.05 eV without RPBE)"}, "reaction_energy_eV": {"rev-vdW-DF2": -0.08, "r²SCAN+rVV10": 0.0, "optB88-vdW": -0.07, "RPBE": -0.1, "range": "0.10 eV, of values near zero (0.08 eV without RPBE)", "signs": "too near zero to tell"}, "rates": {"about": "By transition-state theory, at kT/h over the highest in free energy of the top and the two sides, with no tunnelling, diffusion or count of equivalent paths. Where two fragments meet, a constant is per site, and is to be multiplied by both coverages. The adsorbate's atoms vibrate harmonically on a rigid slab, with imaginary modes and those under 50 cm⁻¹ raised to that, which understates the entropy of what is loosely bound.", "°C": [200, 300, 400], "forward": {"rev-vdW-DF2_zero_point_change_to_the_top_eV": -0.08, "rev-vdW-DF2_prefactor_over_the_top_at_300_°C_per_s": "1.3e+11", "log10_rate_constant_per_s": {"rev-vdW-DF2": [11.4, 11.3, 11.2], "r²SCAN+rVV10": [10.9, 10.9, 10.9], "optB88-vdW": [11.4, 11.3, 11.2], "RPBE": [9.9, 10.1, 10.2], "range": [1.5, 1.2, 1.0], "range_without_RPBE": [0.5, 0.4, 0.3]}}, "backward": {"rev-vdW-DF2_zero_point_change_to_the_top_eV": -0.08, "rev-vdW-DF2_prefactor_over_the_top_at_300_°C_per_s": "1.2e+12", "log10_rate_constant_per_s": {"rev-vdW-DF2": [11.4, 11.6, 11.7], "r²SCAN+rVV10": [11.8, 11.9, 11.9], "optB88-vdW": [11.6, 11.7, 11.8], "RPBE": [9.8, 10.2, 10.5], "range": [2.0, 1.7, 1.4], "range_without_RPBE": [0.4, 0.3, 0.2]}}}, "in_rev-vdW-DF2": {"apart": {"acac*": "O to 2 Cu (×2)", "H2O*": "no bond to the slab", "Hacac*": "no bond to the slab", "OH*": "O to 3 Cu"}, "along_the_path": {"before": {"eV_against_the_top_on_the_structures_mesh": -0.23, "parting_O15–H17_Å": 1.01, "forming_O6–H17_Å": 1.61, "bonded": "O to 1 Cu (×3)"}, "top": {"eV_against_the_top_on_the_structures_mesh": 0.0, "parting_O15–H17_Å": 1.24, "forming_O6–H17_Å": 1.18, "bonded": "O to 1 Cu; O to 2 Cu"}, "after": {"eV_against_the_top_on_the_structures_mesh": -0.01, "parting_O15–H17_Å": 1.41, "forming_O6–H17_Å": 1.07, "bonded": "O to 1 Cu; O to 2 Cu"}}, "at_the_top": {"bonds_to_the_slab_Å": {"O14–Cu(s)": [2.03], "O15–Cu(s)": [2.12, 2.16]}, "own_bonds_Å": {"C1–C5": 1.5, "C5–O6": 1.31, "C5–C7": 1.39, "C7–C9": 1.43, "C9–C10": 1.51, "C9–O14": 1.27, "O6–H17": 1.18, "O15–H17": 1.24}, "bader_charge_e": -0.7, "bader_charges_e": {"C1": 0.01, "C5": 0.67, "O6": -1.15, "C7": -0.05, "C9": 0.83, "C10": -0.01, "O14": -1.14, "O15": -1.17}, "work_function_eV": {"clean": 5.02, "with_it": 3.85}, "d_band_centre_of_the_bonded_atoms_when_clean_eV": -2.44, "largest_move_of_a_slab_atom_Å": 0.11, "wavenumbers_cm-1": "336i 44 57 61 86 90 96 125 140 152 183 194 218 329 364 380 421 482 522 597 615 639 778 801 915 932 991 1001 1004 1011 1180 1223 1316 1330 1344 1384 1405 1412 1419 1443 1483 1530 1587 2885 2897 2972 2986 3041 3047 3102 3660", "structure_Å": "C1 0.00 0.00 3.50; H2 0.19 -0.90 4.10; H3 -0.62 -0.28 2.63; H4 -0.59 0.72 4.09; C5 1.27 0.63 3.01; O6 1.15 1.74 2.31; C7 2.50 0.06 3.29; H8 2.49 -0.83 3.92; C9 3.78 0.58 2.92; C10 5.01 -0.05 3.52; H11 5.68 0.74 3.89; H12 4.78 -0.76 4.33; H13 5.55 -0.58 2.72; O14 3.97 1.53 2.10; O15 -0.95 2.72 1.76; H16 -1.59 3.14 2.37; H17 0.08 2.20 2.22; Cu(s) 3.59 1.62 0.11; Cu(s) -1.57 1.61 0.06; Cu(s) -0.27 3.86 0.05"}}, "notes_on_the_results": {"doubts": ["The minimum just before the top, with the reactants side by side, lies 0.18 eV below them apart, so the barrier from there is that much higher."]}, "run_times": ["a search for a fragment's poses with the learned potential PET-MAD (78 atoms): 1,085 s on 16 vCPUs (Intel Xeon).", "a search for a step's saddles with the learned potential PET-MAD (81 atoms): 1,393 s on 16 vCPUs (AMD EPYC).", "rev-vdW-DF2 search for a saddle and its ends in our DFT code, with the learned potential PET-MAD choosing the steps, 2 runs (81 atoms): 529 to 827 s each on 16 vCPUs (AMD EPYC, Intel Xeon).", "rev-vdW-DF2 relaxation of a slab in our DFT code (64 atoms): 33 s on 16 vCPUs (AMD EPYC).", "rev-vdW-DF2 single point on a slab in our DFT code, with a search for lower electronic states, 3 runs (64 to 81 atoms): 61 to 403 s each on 16 vCPUs (AMD EPYC, Intel Xeon).", "r²SCAN+rVV10 single point on a slab in our DFT code, with a search for lower electronic states, 2 runs (64 to 81 atoms): 156 to 692 s each on 16 vCPUs (AMD EPYC, Intel Xeon).", "optB88-vdW single point on a slab in our DFT code, with a search for lower electronic states, 2 runs (64 to 81 atoms): 51 to 78 s each on 16 vCPUs (AMD EPYC).", "RPBE single point on a slab in our DFT code, with a search for lower electronic states, 2 runs (64 to 81 atoms): 42 to 98 s each on 16 vCPUs (AMD EPYC, Intel Xeon).", "searches for saddles and their ends with a learned potential, and not DFT (81 atoms): 37 s on one shared H100.", "rev-vdW-DF2 force constants of an adsorbate by finite differences in our DFT code, 3 runs (81 atoms): 456 to 845 s each on 16 vCPUs (AMD EPYC, Intel Xeon)."]}